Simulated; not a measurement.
{"formula": "Na4NpO4(OH)3·2H2O", "space_group": "P-1", "property": "Mössbauer parameters", "of": {"nucleus": "237Np"}, "method": {"name": "r²SCAN", "program": "dft", "known_error": "In our tests its isomer shifts missed 6 measured ones by 6 mm/s on average, of a range of 92."}, "notes": ["The parameters are for atoms at rest. They are calculated with harder PAW data than usual. Velocities are for the γ ray of 59.54 keV. The coupling is eQVzz, for the ground level's tabulated quadrupole moment Q of +3886 mb (Stone, IAEA, INDC(NDS)-0833, 2021).", "The isomer shift is against NpAl₂, from the density at the nucleus by a straight line that is fitted to the measured shifts of 6 sites. So few sites, of which only one is in a metal, make the known error itself unsure. The one of Np(VI) was missed by 16 mm/s when it was left out of the fit. We haven't compared this nucleus's calculated couplings with measured ones.", "Spin–orbit coupling is left out, which can move the gradients at and beside Np. In our tests it moved some heavy elements' by next to nothing, and Bi's in Bi₂Se₃ by over half.", "The remaining notes are on the crystal's structure and ground state.", "Where empty 5f levels set the gap, that in r²SCAN can be far narrower than a hybrid functional's, and we haven't tested it against measurement.", "With spin–orbit coupling a gap in r²SCAN is usually too narrow, so it needn't be nearer the real one than the gap without."], "structure": {"cell": {"a": 5.928, "b": 8.036, "c": 10.856, "alpha": 104.14, "beta": 101.1, "gamma": 106.84}, "sites": [["Na", "2i", 0.0256, 0.2208, 0.0933], ["Na", "2i", 0.1124, 0.3536, 0.4235], ["Na", "2i", 0.2895, 0.0331, 0.5843], ["Na", "2i", 0.4461, 0.1589, 0.9243], ["Np", "2i", 0.1353, 0.9136, 0.2485], ["O", "2i", 0.0178, 0.1984, 0.5958], ["O", "2i", 0.0779, 0.9469, 0.7473], ["O", "2i", 0.1112, 0.2741, 0.8964], ["O", "2i", 0.25, 0.5791, 0.6367], ["O", "2i", 0.2561, 0.6343, 0.8827], ["O", "2i", 0.2905, 0.0361, 0.0924], ["O", "2i", 0.3181, 0.4511, 0.2787], ["O", "2i", 0.3533, 0.7806, 0.24], ["O", "2i", 0.3794, 0.1035, 0.3929], ["H", "2i", 0.093, 0.331, 0.629], ["H", "2i", 0.2087, 0.5119, 0.8916], ["H", "2i", 0.2528, 0.6142, 0.7858], ["H", "2i", 0.3517, 0.6859, 0.6213], ["H", "2i", 0.3308, 0.5694, 0.266], ["H", "2i", 0.428, 0.1472, 0.1441], ["H", "2i", 0.4904, 0.4546, 0.3095]], "relaxed_in": "r²SCAN", "starting_structure": "a measured one from the Crystallography Open Database"}, "values": {"sites": {"Np": {"isomer_shift_mm_per_s": -80, "quadrupole_coupling_mm_per_s": -134.73, "Vzz_1e21_V_per_m2": -68.9, "asymmetry": 0.47, "Vzz_axis": "at 86° to its shortest bond (to O)"}}}, "ground_state": {"method": "r²SCAN", "program": "dft", "energy_above_hull_meV_per_atom": 1, "magnetic_order": "none"}, "run_times": {"this_property": ["r²SCAN single point with electric field gradients (42 atoms, 112 k-points, 800 eV cutoff): 2.7 min on 16 vCPUs (AMD EPYC)."]}}